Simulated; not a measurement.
{"formula": "MgBe2Te3", "space_group": "Cc", "property": "orbital make-up of the electronic states", "method": {"name": "r²SCAN+rVV10, with Löwdin's projections of the states", "program": "our DFT code", "known_error": "In our tests on 61 crystals, our DFT code and VASP agreed within 0.05 eV on a centre and 1 point on a share nine times in ten, but another choice of orbitals often changes a share by 10 to 60% of itself, and typically moves a centre by 0.1 eV, or by 0.3 for an early metal's d and 0.7 for a metal's p."}, "notes": ["Our DFT code projects the states on free atoms' orbitals, made orthogonal by Löwdin's method, and our own script averages over energy, so counts and shares are approximate.", "A shell's centre is the mean energy of the middle 80% of its filled states, over all its element's atoms, and its marks are the means around their 10% and 90% points. Its count includes its share of the bonds, so a formally empty shell has one too.", "Energies are from the valence-band top, and states are counted down to −17 eV. A shell may have gaps between its marks, so its centre is a mean and needn't be a level. Weight in a distant band can pull a mark far out, and the centre too.", "The shares of the highest filled and the lowest empty state are means over any states that are degenerate with them. Those within 0.3 eV can differ, since a flatter band nearby can outweigh that state.", "These states are calculated without spin–orbit coupling, which would split Te 5p.", "The remaining notes are on the crystal's structure and ground state.", "The gap in r²SCAN+rVV10 is typically 20 to 30% too narrow, by our tests.", "With spin–orbit coupling a gap in r²SCAN+rVV10 is usually too narrow, so it needn't be nearer the real one than the gap without."], "caution": "Some of these results are doubtful; see the notes after them.", "values": {"filled_shells": {"Te 5s": {"electrons_per_atom": 1.6, "centre_eV": -10.78, "lower_mark_eV": -11.5, "upper_mark_eV": -8.9}, "Te 5p": {"electrons_per_atom": 4.5, "centre_eV": -2.3, "lower_mark_eV": -4.4, "upper_mark_eV": -0.7}}, "shares_within_0.3_eV_of_the_valence_band_top_percent": {"Te 5p": 91, "the rest": 8}, "shares_within_0.3_eV_of_the_conduction_band_bottom_percent": {"Te 5s": 12, "Te 5p": 3, "the rest": 85}, "shares_of_the_highest_filled_state_percent": {"Te 5p": 94, "the rest": 6}, "shares_of_the_lowest_empty_state_percent": {"Te 5s": 13, "Te 5p": 1, "the rest": 85}}, "structure": {"cell": {"a": 7.219, "b": 12.614, "c": 7.152, "beta": 108.58}, "sites": [["Mg", "4a", 0, 0.0862, 0], ["Be", "4a", 0.0011, 0.4165, 0.9937], ["Be", "4a", 0.497, 0.2427, 0.9929], ["Te", "4a", 0.3554, 0.3986, 0.0976], ["Te", "4a", 0.3602, 0.233, 0.6262], ["Te", "4a", 0.4034, 0.08, 0.1295]], "relaxed_in": "r²SCAN+rVV10", "starting_structure": "a calculated one from the Alexandria database"}, "ground_state": {"method": "r²SCAN+rVV10", "program": "our DFT code", "energy_above_hull_meV_per_atom": 45, "magnetic_order": "none"}, "notes_on_the_results": {"notes": ["The rest of the states lies in shells that aren't named, such as most elements' outer s, or in no orbital, as between the atoms. At the conduction-band bottom it is so large that the named shells are a poor description. Most metals' empty p shells aren't projected on, so their neighbours' counts and shares take in part of that weight."]}, "run_times": {"this_property": ["Our DFT code, r²SCAN+rVV10 single point with density of states (12 atoms, 4×4×4 k-mesh, 648-point k-mesh for the density of states): 51 s on 16 vCPUs (AMD EPYC)."]}}